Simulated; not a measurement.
{"formula": "Th2O(PO4)2", "space_group": "Cmce", "property": "Seebeck coefficient against doping and temperature", "of": {"carriers": "electrons"}, "method": {"name": "Boltzmann equation at a constant relaxation time, on r²SCAN's bands with spin–orbit coupling", "program": "The DFT code and BoltzTraP2 26.3.1", "known_error": "In our only tests with gaps over 1 eV in r²SCAN, on three oxides and TiCoSb, whose gaps reach 2.2 eV, it fell short of all 14 measured coefficients, typically by a third. Our checks add no k-points between the lines that a note describes, so a value can occasionally be off by several times what they show, above all where many bands cross near an edge, as in a supercell."}, "notes": ["Each mass is that of one parabolic band with as many electrons and the same conductivity or Seebeck coefficient.", "The values without an axis are for grains of all orientations side by side.", "While one sign of carrier conducts, the coefficient depends on how the relaxation time changes with energy, and not on its length. The second set of values has scattering in proportion to the density of states, which in doped crystals missed measurements by more, nearly always falling short, and sometimes had the wrong sign.", "Doping only moves the Fermi level in the static crystal's bands, which is crude at 10²¹ per cm³. Phonon drag and polarons are left out, and whether the crystal can be so doped or so heated isn't calculated.", "The remaining notes are on the crystal's structure and ground state.", "The gap in r²SCAN is typically 20 to 30% too narrow, by our tests."], "caution": "Some of these results are doubtful; see the notes after them.", "structure": {"cell": {"a": 7.219, "b": 9.266, "c": 12.915}, "sites": [["Th", "8f", 0, 0.2072, 0.0725], ["P", "8f", 0, 0.1104, 0.3595], ["O", "4a", 0, 0, 0], ["O", "8f", 0, 0.0519, 0.6236], ["O", "8f", 0, 0.1462, 0.2448], ["O", "16g", 0.167, 0.1822, 0.416]], "relaxed_in": "r²SCAN", "starting_structure": "a calculated one from the Materials Project"}, "values": {"net_doping_per_cm3": [1e+18, 1e+19, 1e+20, 1e+21], "seebeck_coefficient_microvolt_per_K": {"300 K": [-689, -492, -306, -153], "600 K": [-814, -615, -418, -226], "900 K": [-852, -653, -455, -258]}, "seebeck_coefficient_with_scattering_by_density_of_states_microvolt_per_K": {"300 K": [-526, -329, -138, 10], "600 K": [-685, -487, -290, -104], "900 K": [-759, -561, -363, -171]}, "seebeck_coefficient_by_axis_microvolt_per_K": {"a": {"300 K": [-717, -520, -332, -173], "600 K": [-823, -625, -427, -232], "900 K": [-851, -653, -454, -255]}, "b": {"300 K": [-636, -440, -258, -128], "600 K": [-822, -624, -428, -248], "900 K": [-888, -690, -492, -299]}, "c": {"300 K": [-658, -461, -272, null], "600 K": [null, null, null, null], "900 K": [null, null, null, null]}}, "conductivity_over_relaxation_time_1e18_per_ohm_m_s": {"300 K": [0.0043, 0.043, 0.39, 2.7], "600 K": [0.0018, 0.018, 0.17, 1.6], "900 K": [0.0012, 0.012, 0.12, 1.1]}, "conductivity_over_relaxation_time_by_axis_1e18_per_ohm_m_s": {"a": {"300 K": [0.0076, 0.075, 0.71, 5.4], "600 K": [0.0036, 0.036, 0.36, 3.3], "900 K": [0.0024, 0.024, 0.24, 2.3]}, "b": {"300 K": [0.002, 0.019, 0.17, 0.9], "600 K": [0.00066, 0.0066, 0.065, 0.56], "900 K": [0.00049, 0.0049, 0.049, 0.46]}, "c": {"300 K": [0.0034, 0.033, 0.3, null], "600 K": [null, null, null, null], "900 K": [null, null, null, null]}}, "fermi_level_above_the_conduction_band_bottom_eV": {"300 K": [-0.13, -0.07, -0.01, 0.06], "600 K": [-0.37, -0.25, -0.13, -0.01], "900 K": [-0.62, -0.44, -0.26, -0.08]}, "conductivity_mass_in_electron_masses": {"300 K": [6.5, 6.6, 7.2, 10], "600 K": [16, 16, 16, 18], "900 K": [24, 24, 24, 26]}, "seebeck_mass_in_electron_masses": {"300 K": [4.6, 4.6, 5.0, 6.3], "600 K": [6.0, 6.0, 6.0, 6.0], "900 K": [5.3, 5.3, 5.3, 5.2]}, "highest_power_factor_over_relaxation_time_1e10_W_per_m_K2_s": {"300 K": 6.4, "600 K": 7.9, "900 K": 7.2}, "doping_at_that_power_factor_per_cm3": {"300 K": 9e+20, "600 K": 1e+21, "900 K": 1e+21}, "seebeck_coefficient_at_that_power_factor_microvolt_per_K": {"300 K": -163, "600 K": -226, "900 K": -258}, "gap_of_these_bands_eV": 5.66}, "ground_state": {"method": "r²SCAN", "program": "dft", "energy_above_hull_meV_per_atom": 9, "magnetic_order": "none"}, "notes_on_the_results": {"notes": ["The electrons are so heavy that they may hop rather than move in bands, which the calculation assumes.", "The bands have a gap of 5.66 eV, against a gap of 5.76 eV without spin–orbit coupling. r²SCAN puts empty f bands too low and filled ones too high, so these results would be unreliable if the narrow f bands of Th lay near a band edge, which this calculation doesn't tell.", "The sums count the calculated bands' states within 1.2 eV of the band edges, with BoltzTraP2's limit on the Fermi function's argument (fd._FD_XMAX) set to 60. For the second set, our script finds the mean squared velocity at each energy in bins of 0.005 meV, on up to eight randomly shifted k-meshes.", "BoltzTraP2 interpolated the bands from 216 k-points that symmetry leaves distinct, and misses further points near the edges by about 1 meV. The crystal's lattice planes lie up to 12.9 Å apart, so each k-point near a band edge was put on a line of 16 across the zone, at right angles to those planes. As a check, the sums were repeated with lines of half as many, and with a Fourier series that is smoother from one line to the next, each time with other random shifts. That changes the given tables of Seebeck coefficients and conductivities by 4% or less, with a coefficient's size taken as at least 86 μV/K and at most 500. Any that it changes by over 5%, or doesn't give, is null, as is an axis's coefficient wherever its conductivity is. So is any mass or power factor that rests on one, or itself changes by over 10%, or whose best doping isn't settled.", "The highest power factor is sought among the dopings of 10¹⁷ to 10²¹ per cm³ that give the coefficient the carriers' own sign, and leave the Fermi level within 0.5 eV of the gap. At 600 and 900 K it is still rising at one of those limits."]}, "run_times": {"this_property": ["r²SCAN+SOC single point with band energies, 2 runs (26 atoms, 24 k-points): 40 s (bands at 27 k-points) and 64 s (bands at 47 k-points) on 16 vCPUs (Intel Xeon).", "r²SCAN+SOC single point with band energies (26 atoms, 24 k-points, bands at 180 k-points): 2.5 min on 16 vCPUs (Intel Xeon).", "BoltzTraP2, band interpolation and Boltzmann transport, 3 runs (26 atoms, 40 bands): from 37 s (120 irreducible k-points) to 47 s (216 irreducible k-points) on 4 vCPUs (AMD EPYC), summing to 2.1 min.", "Together these used 76 vCPU-minutes."]}}